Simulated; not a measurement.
{"formula": "GdI3", "space_group": "C2/m", "property": "Bader charges", "method": {"name": "r²SCAN+rVV10, with Bader's analysis of the density", "program": "our DFT code", "known_error": "In our tests on over 100 crystals, our DFT code's and VASP's mean charges of an element differed by 0.01 e in the median, and by about 0.3 e at most, in perchlorates, where our DFT code's match a calculation with all the electrons."}, "notes": ["A Bader charge is not an oxidation state: in a salt it's usually smaller, and in an alloy it also counts how the atoms share the space.", "Our own script averages the atoms' charges, and gives any maximum of the density on a bond between two like atoms of a non-metal or metalloid to those atoms.", "The values leave out spin–orbit coupling.", "The remaining notes are on the crystal's structure and ground state.", "The gap of a halide in r²SCAN+rVV10 is typically 25 to 35% too narrow, by our tests.", "With spin–orbit coupling a gap in r²SCAN+rVV10 is usually too narrow, so it needn't be nearer the real one than the gap without.", "r²SCAN+rVV10 can choose the wrong magnetic order, or give one to a crystal that really has none."], "structure": {"cell": {"a": 7.569, "b": 13.096, "c": 7.444, "beta": 109.8}, "sites": [["Gd", "4g", 0, 0.1665, 0], ["I", "4i", 0.2407, 0, 0.2548], ["I", "8j", 0.2463, 0.1704, 0.7495]], "relaxed_in": "r²SCAN+rVV10", "starting_structure": "a calculated one from the Alexandria database"}, "values": {"mean_charges_e": {"Gd": 1.87, "I": -0.62}, "mean_basin_volumes_Å3": {"Gd": 18.1, "I": 51.1}}, "ground_state": {"method": "r²SCAN+rVV10", "program": "our DFT code", "energy_above_hull_meV_per_atom": 0, "magnetic_order": "antiferromagnetic"}, "run_times": {"this_property": ["Our DFT code, r²SCAN+rVV10 single point with Bader charges (8 atoms, 5×5×5 k-mesh, spin-polarised): 1.9 min on 16 vCPUs (Intel Xeon)."]}}